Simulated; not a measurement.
{"reaction": "Zr(NMe2)4(NHMe2) → Zr(NMe2)4 + HNMe2", "what": "Loss of NHMe2 from tetrakis(dimethylamido)(dimethylamine)zirconium as a neutral molecule, in the gas", "ligands": {"NMe2": "dimethylamido", "NHMe2": "dimethylamine"}, "about": "Each species is calculated as one uncharged molecule in vacuum, in its lowest form found, whatever its form in a real solid, liquid or vapour. Molecules are chosen to fill series, and some have never been made.", "series": ["Loss of NHMe2 from M(NMe2)4(NHMe2) as a neutral molecule, in the gas", "Loss of L from Zr(NMe2)4L as a neutral molecule, in the gas", "Loss of NHMe2 from Zr(NHMe2)Z4 as a neutral molecule, in the gas"], "method": {"program": "The DFT code, in Gaussian basis sets, with all electrons and scalar relativity (X2C).", "structures": "Shapes, conformers and spins were searched with the learned potential OrbMol-v2. The lowest few of each spin were then relaxed in PBE0-D3(BJ), which also gave the harmonic vibrations. That used x2c-TZVPPall on C and H, and the energies' basis on other atoms.", "energies": "Single points on those structures, each with a search for lower electronic states, in x2c-TZVPPall (quadruple zeta from K on) with added diffuse functions, and with no counterpoise correction. Open shells are unrestricted, and so is a singlet where that lowers it. Each species has the spin that is lowest in ωB97M-V, which is the main method. ωB97M(2) is a double hybrid.", "thermal_terms": "An ideal gas at 1 bar, of rigid rotors with PBE0-D3(BJ)'s unscaled harmonic vibrations. The entropy of modes under about 100 cm⁻¹ is damped by Grimme's formula. Only one conformer counts, so entropies and free energies of floppy molecules are rough. All the methods share these terms, and the spin–orbit shift.", "charges_and_bond_orders": "Intrinsic charges and spin populations come from the DFT code's own form of intrinsic atomic orbitals, and bond orders are Wiberg–Mayer indices in similar orbitals.", "spin_orbit_coupling": "Its shift is that of self-consistent two-component PBE0, in a triple-zeta basis with spin–orbit core potentials on heavy atoms. A light degenerate radical has its first-order lowering instead, and a free F, Cl or Br atom has its hydride's shift plus that lowering (an atom's from the DFT code's built-in PBE atom)."}, "check_against_measurements": "This reaction counts as unchecked, as the check had too few cases like it. On 25 measured binding enthalpies of neutral ligands (mostly CO on transition metals, and amines and ethers on group 13), ωB97M-V is off by a mean of 13 kJ/mol (12%), and misses the marks that were set beforehand.", "check_of_the_search": "Of 139 random reactions that were searched again, with 2.5 times the effort and other random starts, 0 of 263 species and 2 of 32 saddles came out over 4 kJ/mol lower. The largest fall in a barrier was 41 kJ/mol (13%). The reaction enthalpies moved by a mean of 0.1 kJ/mol (0.04%). That leaves out 1 whose repeat hadn't ended.", "products_less_reactants": {"enthalpy_at_298_K_kJ_per_mol": {"ωB97M-V": 62.8, "PBE0-D3(BJ)": 55.4, "r²SCAN-D4": 53.5, "ωB97M(2)": 60.7}, "agreement": "The 4 values agree on its sign. They span 9 kJ/mol, or 15% of ωB97M-V's.", "its_parts_kJ_per_mol": {"ωB97M-V electronic energy": 68.8, "spin–orbit shift": 0.0, "PBE0-D3(BJ) zero-point energy": -7.3, "heating to 298 K": 1.3}, "PBE0-D3(BJ)_entropy_at_298_K_J_per_mol_K": 189, "ωB97M-V_Gibbs_energy_at_1_bar_kJ_per_mol": {"298 K": 7, "500 K": -31, "700 K": -67}, "D3(BJ)_dispersion's_part_of_PBE0's_value_kJ_per_mol": 34.0}, "the_broken_bond_in_PBE0-D3(BJ)": {"ligand": "NHMe2", "distances_Å": {"Zr–N": 2.559}, "bond_order": 0.21, "relaxed_force_constant_N_per_m": 50, "ligand's_intrinsic_charge_e": 0.13, "ligand's_Bader_charge_e": 0.03, "electronic_energy_to_part_the_unrelaxed_fragments_kJ_per_mol": 93, "their_relaxation_afterwards_kJ_per_mol": {"the rest": -30, "the ligand": -2}}, "ceilings_on_the_rate": {"method": "A rough ceiling, as no path was searched: the equilibrium constant, times the rate at which the two products would rejoin if every collision of hard spheres 5 Å across did so, and at most kT/h. A barrier to rejoining, a change of spin or the need to line up makes the real rate lower, perhaps by powers of ten. It's the forward rate alone, in the high-pressure limit, so a small molecule at a reactor's pressure can be far slower, and a surface far faster. The rates aren't checked against measurements, and an error of 10 kJ/mol changes one 8-fold at 300 °C. The methods share their entropies, whose error can be tenfold too, and isn't in the spread.", "200 °C": {"log10_of_the_rate_per_s": {"ωB97M-V": 12.7, "PBE0-D3(BJ)": 13.0, "r²SCAN-D4": 13.0, "ωB97M(2)": 12.9}, "spread_across_methods_in_powers_of_ten": 0.3, "at the cap that kT/h sets": ["PBE0-D3(BJ)", "r²SCAN-D4"], "in_ωB97M-V": {"set_by": "the products' parting", "ΔH_kJ_per_mol": 60, "log10_of_the_prefactor_of_exp(−ΔH/RT)_per_s": 19.3}}, "300 °C": "In every method it's at the cap that kT/h sets, 10^13.1 per s, so the energies don't limit it.", "400 °C": "In every method it's at the cap that kT/h sets, 10^13.1 per s, so the energies don't limit it."}, "species": [{"species": "Zr(NMe2)4(NHMe2)", "name": "tetrakis(dimethylamido)(dimethylamine)zirconium", "formula": "C10H31N5Zr", "spin": "singlet", "starts_relaxed": {"by the learned potential": 56, "by DFT, until clearly higher": 2}, "in_PBE0-D3(BJ)": {"bonds_to_the_centre": [{"ligand": "NMe2", "count": 3, "distances_Å": {"Zr–N": 2.081}, "bond_order": 0.88, "relaxed_force_constant_N_per_m": 241, "ligand's_intrinsic_charge_e": -0.39}, {"ligand": "NMe2", "count": 1, "distances_Å": {"Zr–N": 2.063}, "bond_order": 0.94, "relaxed_force_constant_N_per_m": 253, "ligand's_intrinsic_charge_e": -0.35}, {"ligand": "NHMe2", "count": 1, "distances_Å": {"Zr–N": 2.559}, "bond_order": 0.21, "relaxed_force_constant_N_per_m": 50, "ligand's_intrinsic_charge_e": 0.13}], "angles_degrees": {"N–Zr–N": [83, 84, 93, 98, 118, 119, 178]}, "centre's_charge_e": {"intrinsic": 1.39, "Bader": 2.43}, "dipole_moment_D": 3.58, "highest_filled_level_eV": -5.07, "orbital_gap_eV": 4.66, "zero_point_energy_kJ_per_mol": 1101.3, "entropy_at_298_K_J_per_mol_K": 707, "strongest_harmonic_infrared_bands_[cm⁻¹,km/mol]": [[985, 545], [2932, 377], [2946, 672], [2956, 230], [2975, 407]], "atoms_Å": "Zr 0.000 0.000 0.000; C 2.552 0.093 1.867; N 1.249 -0.447 1.603; C 0.902 -1.473 2.551; H 2.852 0.810 1.096; H 3.326 -0.689 1.883; H 2.613 0.612 2.839; H 0.824 -1.083 3.579; H 1.650 -2.281 2.572; H -0.057 -1.929 2.293; C -1.730 -2.636 -0.651; N -0.477 -1.947 -0.551; C 0.620 -2.802 -0.922; H -1.927 -2.996 -1.675; H -2.554 -1.980 -0.365; H -1.767 -3.525 0.001; H 0.687 -3.693 -0.277; H 0.533 -3.163 -1.960; H 1.575 -2.274 -0.842; C 2.081 1.313 -1.991; N 0.840 0.621 -1.798; C 0.238 0.261 -3.056; H 2.792 0.726 -2.592; H 1.956 2.279 -2.512; H 2.578 1.521 -1.038; H -0.668 -0.329 -2.897; H 0.915 -0.346 -3.677; H -0.037 1.146 -3.654; C -2.880 0.947 -0.633; N -1.964 0.505 0.382; C -2.625 0.213 1.623; H -3.665 0.202 -0.837; H -3.395 1.880 -0.351; H -2.358 1.138 -1.575; H -3.124 1.099 2.048; H -3.399 -0.563 1.509; H -1.911 -0.146 2.372; C -0.159 3.361 -0.184; N 0.493 2.409 0.709; C 0.091 2.627 2.096; H -1.235 3.190 -0.146; H 0.176 3.192 -1.206; H 0.038 4.401 0.101; H 1.495 2.550 0.646; H 0.295 3.651 2.431; H -0.980 2.443 2.178; H 0.609 1.921 2.742"}}, {"species": "Zr(NMe2)4", "name": "tetrakis(dimethylamido)zirconium (TDMAZ)", "formula": "C8H24N4Zr", "spin": "singlet", "starts_relaxed": {"by the learned potential": 32, "by DFT, until clearly higher": 2}, "in_PBE0-D3(BJ)": {"bonds_to_the_centre": [{"ligand": "NMe2", "count": 4, "distances_Å": {"Zr–N": 2.047}, "bond_order": 0.94, "relaxed_force_constant_N_per_m": 269, "ligand's_intrinsic_charge_e": -0.34}], "angles_degrees": {"N–Zr–N": [108, 109, 110, 111]}, "centre's_charge_e": {"intrinsic": 1.39, "Bader": 2.39}, "dipole_moment_D": 0.2, "highest_filled_level_eV": -5.68, "orbital_gap_eV": 5.37, "zero_point_energy_kJ_per_mol": 851.0, "entropy_at_298_K_J_per_mol_K": 625, "strongest_harmonic_infrared_bands_[cm⁻¹,km/mol]": [[541, 218], [984, 569], [1287, 212], [2960, 1021], [2992, 412]], "atoms_Å": "Zr 0.000 0.000 0.000; C -2.975 0.766 -0.880; N -1.595 0.504 -1.180; C -1.305 0.581 -2.590; H -3.282 1.771 -1.206; H -3.647 0.049 -1.376; H -3.153 0.695 0.195; H -1.902 -0.133 -3.176; H -0.250 0.349 -2.787; H -1.496 1.584 -3.000; C 2.268 -2.052 -0.642; N 0.865 -1.734 -0.676; C 0.091 -2.760 -1.329; H 2.686 -2.181 -1.652; H 2.837 -1.256 -0.154; H 2.462 -2.985 -0.092; H -0.968 -2.485 -1.364; H 0.164 -3.724 -0.803; H 0.422 -2.931 -2.364; C 2.409 1.508 1.038; N 1.392 1.513 0.017; C 1.496 2.656 -0.850; H 2.286 0.649 1.708; H 2.371 2.412 1.664; H 3.422 1.449 0.613; H 0.708 2.642 -1.607; H 1.401 3.602 -0.295; H 2.463 2.687 -1.374; C -1.067 0.834 2.648; N -0.641 -0.333 1.916; C -0.687 -1.531 2.709; H -0.995 1.735 2.028; H -2.113 0.753 2.982; H -0.451 1.009 3.543; H -0.350 -2.388 2.124; H -0.043 -1.458 3.599; H -1.704 -1.745 3.067"}}, {"species": "HNMe2", "name": "dimethylamine", "formula": "C2H7N", "smiles": "CNC", "spin": "singlet"}], "run_times": ["search over shapes, conformers and spins, with the learned potential OrbMol-v2, 3 runs (10 to 47 atoms): 16 to 819 s each on 4 vCPUs (AMD EPYC).", "PBE0-D3(BJ) relaxations and vibrations, in the DFT code, 2 runs (37 to 47 atoms): 526 to 997 s each on 16 vCPUs (AMD EPYC).", "single points in four functionals, with PBE0's charges and bond orders, in the DFT code, 2 runs (37 to 47 atoms): 180 to 455 s each on 16 vCPUs (AMD EPYC).", "PBE0-D3(BJ) relaxations and vibrations, in the DFT code (10 atoms): 17 s on 4 vCPUs (AMD EPYC).", "single points in four functionals, with PBE0's charges and bond orders, in the DFT code (10 atoms): 28 s on 4 vCPUs (AMD EPYC).", "PBE0 single points without and with spin–orbit coupling, in the DFT code, 2 runs (37 to 47 atoms): 14 to 57 s each on 16 vCPUs (AMD EPYC).", "PBE0 single points without and with spin–orbit coupling, in the DFT code (10 atoms): 4 s on 4 vCPUs (AMD EPYC).", "PBE0-D3(BJ) single points of the two unrelaxed fragments, in the DFT code (37 atoms): 27 s on 16 vCPUs (AMD EPYC)."]}